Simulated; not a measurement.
{"formula": "SrPtZn2", "space_group": "Cmcm", "property": "Bader charges", "method": {"name": "r²SCAN, with Bader's analysis of the density", "program": "our DFT code", "known_error": "In our tests on over 100 crystals, our DFT code's and VASP's mean charges of an element differed by 0.01 e in the median, and by about 0.3 e at most, in perchlorates, where our DFT code's match a calculation with all the electrons."}, "notes": ["A Bader charge is not an oxidation state: in a salt it's usually smaller, and in an alloy it also counts how the atoms share the space.", "Our own script averages the atoms' charges, and gives any maximum of the density on a bond between two like atoms of a non-metal or metalloid to those atoms.", "Electrons between the atoms, as in an electride, count as an atom's unless the density has a maximum there.", "The values leave out spin–orbit coupling."], "caution": "The crystal's structure or ground state is in some doubt; see the notes after the results.", "structure": {"cell": {"a": 4.181, "b": 11.028, "c": 7.486}, "sites": [["Sr", "4c", 0, 0.0544, 0.25], ["Pt", "4c", 0, 0.7766, 0.25], ["Zn", "8f", 0, 0.3274, 0.0613]], "relaxed_in": "r²SCAN", "starting_structure": "a calculated one from the Open Quantum Materials Database"}, "values": {"mean_charges_e": {"Sr": 1.37, "Pt": -1.42, "Zn": 0.02}, "mean_basin_volumes_Å3": {"Sr": 20.1, "Pt": 26.9, "Zn": 19.6}}, "ground_state": {"method": "r²SCAN", "program": "our DFT code", "energy_above_hull_meV_per_atom": 12, "magnetic_order": "none"}, "notes_on_the_results": {"notes": ["The remaining notes are on the crystal's structure and ground state.", "The crystal lies 12 meV per atom above another structure of this formula, one built by analogy with a form of CaPtZn₂, in space group Pnma."]}, "run_times": {"this_property": ["Our DFT code, r²SCAN single point with Bader charges (8 atoms, 540 k-points): 17 s on 4 vCPUs (AMD EPYC)."]}}